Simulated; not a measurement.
{"formula": "BaSrAu", "space_group": "I4mm", "property": "orbital make-up of the electronic states", "method": {"name": "r²SCAN+rVV10, with Löwdin's projections of the states", "program": "our DFT code", "known_error": "In our tests on 61 crystals, our DFT code and VASP agreed within 0.05 eV on a centre and 1 point on a share nine times in ten, but another choice of orbitals often changes a share by 10 to 60% of itself, and typically moves a centre by 0.1 eV, or by 0.3 for an early metal's d and 0.7 for a metal's p."}, "notes": ["Our DFT code projects the states on free atoms' orbitals, made orthogonal by Löwdin's method, and our own script averages over energy, so counts and shares are approximate.", "A shell's centre is the mean energy of the middle 80% of its filled states, over all its element's atoms, and its marks are the means around their 10% and 90% points. Its count includes its share of the bonds, so a formally empty shell has one too.", "Energies are from the Fermi level, and states are counted down to −12 eV, or −17 for Ba 5p. A shell may have gaps between its marks, so its centre is a mean and needn't be a level. Weight in a distant band can pull a mark far out, and the centre too.", "Densities of states are of both spins, and are converged to about 5%, except beside narrow peaks and in dips. Those at the Fermi level are averaged over about 0.1 eV, so beside a steep edge they take in its tail.", "The rest of the states lies in shells that aren't named, such as most elements' outer s, or in no orbital, as between the atoms. Most metals' empty p shells aren't projected on, so their neighbours' counts and shares take in part of that weight.", "The empty d shells of Ba and Sr are projected on for the shares, and not for the counts.", "The d shells of Ba and Sr are wide enough to take in part of the neighbours' states, so their weight at the Fermi level can be too high.", "These states are calculated without spin–orbit coupling, which would split Au 5d and Ba 5p."], "caution": "The crystal's structure or ground state is in some doubt; see the notes after the results.", "values": {"filled_shells": {"Ba 5p": {"electrons_per_atom": 6.0, "centre_eV": -14.37, "lower_mark_eV": -14.7, "upper_mark_eV": -14.1}, "Au 5d": {"electrons_per_atom": 9.8, "centre_eV": -4.62, "lower_mark_eV": -4.9, "upper_mark_eV": -4.4}}, "states_at_the_fermi_level_per_eV_per_atom": 0.72, "mean_states_per_eV_per_atom_in_ranges_from_the_fermi_level": {"−1.5 to 0 eV": 0.61, "−0.3 to 0 eV": 0.8, "0 to 0.3 eV": 0.88, "0 to 1.5 eV": 0.99}, "shares_at_the_fermi_level_percent": {"Ba 5d": 40, "Sr 4d": 34, "Au 5d": 2, "the rest": 23}, "states_at_the_fermi_level_per_eV_per_atom_of_its_element": {"Ba 5d": 0.87, "Sr 4d": 0.74, "Au 5d": 0.054}}, "structure": {"cell": {"a": 3.934, "c": 14.633}, "sites": [["Ba", "2a", 0, 0, 0], ["Sr", "2a", 0, 0, 0.2513], ["Au", "2a", 0, 0, 0.6335]], "relaxed_in": "r²SCAN+rVV10", "starting_structure": "a calculated one from the Alexandria database"}, "ground_state": {"method": "r²SCAN+rVV10", "program": "our DFT code", "energy_above_hull_meV_per_atom": null, "magnetic_order": "antiferromagnetic", "kind_of_order_is_decided_in_this_method": false}, "notes_on_the_results": {"notes": ["Within 1.5 eV of the Fermi level the density of states, per eV and atom and averaged over about 0.1 eV, is highest (1.54) at +1.20 eV. Within 1.5 eV of the Fermi level it is lowest (0.18) at the lower end of that range.", "The remaining notes are on the crystal's structure and ground state.", "The magnetic order is undecided, since the lowest states are too close to rank with confidence. The spin density's absolute value adds up to 0.41 μB per formula unit, and the moments within atomic spheres, without their signs, to 0.08. Before it's relaxed, this state lies 2.0 meV per atom below the one without spin, and 1.9 on a finer k-mesh. DFT often gives a metal weak moments that the real one lacks, so this one's may not be real.", "The lowest ferrimagnetic state lies 0.5 meV per atom above this one, with the full k-points and before either is relaxed.", "A further run with spin–orbit coupling ended with markedly other moments than the ground state's, which may or may not be the coupling's doing.", "The energy above the hull has no value, since the competing phases weren't searched for spins that no one atom holds, which could lower them too. The crystal's state without spin lies at least 26 meV per atom above the hull, by our list of measured and predicted phases in the same method, and perhaps much more. Another structure of this formula, one built by analogy with a form of SrCaAu, in space group Pbca, lies 15 meV per atom below the crystal's state without spin."]}, "run_times": {"this_property": ["Our DFT code, r²SCAN+rVV10 single point with density of states, 2 runs (6 atoms, 243 k-points, 1,445-point k-mesh for the density of states, spin-polarised): 2.5 to 3.2 min each on 4 vCPUs (Intel Xeon).", "Our DFT code, r²SCAN+rVV10 single point with density of states, 2 runs (6 atoms, 243 k-points, 1,445-point k-mesh for the density of states, spin-polarised): 54 to 70 s each on 16 vCPUs (Intel Xeon).", "Together these used 56 vCPU-minutes.", "Of these, the runs added for the analysis of the shells (methods run: r²SCAN+rVV10) used 29 vCPU-minutes.", "Of these, the runs added for the analysis of the Fermi level (methods run: r²SCAN+rVV10) used 27 vCPU-minutes.", "A calculation may also rest on runs that weren't added for it."]}}